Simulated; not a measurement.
{"formula": "BiRuO4", "space_group": "Pc", "property": "orbital make-up of the electronic states", "method": {"name": "r²SCAN, with Löwdin's projections of the states", "program": "our DFT code", "known_error": "In our tests on 61 crystals, our DFT code and VASP agreed within 0.05 eV on a centre and 1 point on a share nine times in ten, but another choice of orbitals often changes a share by 10 to 60% of itself, and typically moves a centre by 0.1 eV, or by 0.3 for an early metal's d and 0.7 for a metal's p."}, "notes": ["Our DFT code projects the states on free atoms' orbitals, made orthogonal by Löwdin's method, and our own script averages over energy, so counts and shares are approximate.", "A shell's centre is the mean energy of the middle 80% of its filled states, over all its element's atoms, and its marks are the means around their 10% and 90% points. Its count includes its share of the bonds, so a formally empty shell has one too.", "What a shell has below the lowest energy that is counted, as in the 2s bands of N, O and F, is left out, so its count can be short.", "Energies are from the valence-band top, and states are counted down to −12 eV, or −17 for Bi 6s. A shell may have gaps between its marks, so its centre is a mean and needn't be a level. Weight in a distant band can pull a mark far out, and the centre too.", "The shares of the highest filled and the lowest empty state are means over any states that are degenerate with them. Those within 0.3 eV can differ, since a flatter band nearby can outweigh that state.", "The rest of the states lies in shells that aren't named, such as most elements' outer s, or in no orbital, as between the atoms. Most metals' empty p shells aren't projected on, so their neighbours' counts and shares take in part of that weight.", "These states are calculated without spin–orbit coupling, which would split Bi 6p.", "The remaining notes are on the crystal's structure and ground state.", "The magnetic orders were compared without spin–orbit coupling, which is strong on Ru, and can change which is lowest.", "r²SCAN can choose the wrong magnetic order, or give one to a crystal that really has none."], "caution": "The crystal's structure or ground state is in some doubt; see the notes after the results.", "structure": {"cell": {"a": 5.62, "b": 5.041, "c": 5.48, "beta": 102.64}, "sites": [["Bi", "2a", 0, 0.2203, 0], ["Ru", "2a", 0.4459, 0.2597, 0.5354], ["O", "2a", 0.1081, 0.3727, 0.4154], ["O", "2a", 0.3057, 0.0336, 0.7803], ["O", "2a", 0.5471, 0.4771, 0.2892], ["O", "2a", 0.7439, 0.083, 0.6356]], "relaxed_in": "r²SCAN", "starting_structure": "a calculated one from the Alexandria database"}, "values": {"filled_shells": {"Bi 6s": {"electrons_per_atom": 1.8, "centre_eV": -8.74, "lower_mark_eV": -10.6, "upper_mark_eV": -1.2}, "Bi 6p": {"electrons_per_atom": 1.2, "centre_eV": -4.63, "lower_mark_eV": -6.8, "upper_mark_eV": -1.8}, "Ru 4d": {"electrons_per_atom": 5.7, "centre_eV": -4.26, "lower_mark_eV": -7.0, "upper_mark_eV": -0.6}, "O 2p": {"electrons_per_atom": 4.9, "centre_eV": -3.72, "lower_mark_eV": -6.7, "upper_mark_eV": -1.2}}, "shares_within_0.3_eV_of_the_valence_band_top_percent": {"O 2p": 56, "Ru 4d": 30, "Bi 6s": 9, "Bi 6p": 3, "the rest": 3}, "shares_within_0.3_eV_of_the_conduction_band_bottom_percent": {"Ru 4d": 60, "O 2p": 32, "Bi 6p": 4, "Bi 6s": 1, "the rest": 3}, "shares_of_the_highest_filled_state_percent": {"O 2p": 56, "Ru 4d": 31, "Bi 6s": 8, "Bi 6p": 2, "the rest": 2}, "shares_of_the_lowest_empty_state_percent": {"Ru 4d": 59, "O 2p": 29, "Bi 6p": 5, "Bi 6s": 2, "the rest": 5}}, "ground_state": {"method": "r²SCAN", "program": "our DFT code", "energy_above_hull_meV_per_atom": 67, "magnetic_order": "antiferromagnetic"}, "notes_on_the_results": {"notes": ["The remaining notes are on the crystal's structure and ground state.", "The crystal's relaxation began in space group P2_1/c with 12 atoms in the primitive cell, and didn't keep that symmetry.", "The crystal lies 67 meV per atom above another structure of this formula, one from Alexandria in space group P2_1/c.", "The pattern of the opposed spins is in doubt, since the order that was lowest in rougher runs seems to lack a change of structure by which the ground state gained.", "Without a U, the gap in r²SCAN of a compound with moments on an open d shell can be several times too narrow."]}, "run_times": {"this_property": ["Our DFT code, r²SCAN single point with density of states (24 atoms, 96 k-points, 704-point k-mesh for the density of states, spin-polarised): 2.2 min on 16 vCPUs (AMD EPYC)."]}}